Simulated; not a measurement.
{"material": "amorphous Si₃₉Ge₃₁Te₃₀", "family": "selector and phase-change alloys", "design": {"base": "Ge", "second": "Si", "second_percent": 39, "third": "Te", "third_percent": 30, "fourth": null, "fourth_percent": 0}, "nominal_atomic_percent": {"Ge": 31.0, "Si": 39.0, "Te": 30.0}, "method": "A learned potential (a NEP) cooled 6 melts of about 100 atoms (starting temperature 1200 K) at 0.7 K/ps, under 0.3 GPa, and another, PET-MAD, annealed them. r²SCAN+rVV10 then relaxed each glass's atoms and volume at 0 K. The melts were cooled under a load, which was chosen to bring six trial glasses near their measured densities. So fast a quench leaves more disorder than a real glass has, and the composition may really crystallise or unmix. The cells were relaxed in r²SCAN+rVV10 at one k-point, without spin, first by VASP and then more tightly by our DFT code, which moved a cell's atoms by up to 0.22 Å. The density, the neighbours, the spectrum and HSE06's levels are our DFT code's, of the cells as it left them. The moduli, the formation energy and any dielectric constant are VASP's, of the cells as VASP had left them. A cell counts as relaxed if no force is over 0.15 eV/Å. A learned potential proposes how the ions follow a strain or a field, and directions in which it slides are pinned. That can leave one cell's modulus a fifth too high. The moduli are Voigt's averages, an upper bound. Neighbours are counted within 0.4 Å of the sum of their covalent radii but not across four-membered rings, and their means are over the atoms. The mean bond length averages each kind of bond's median. The formation energy is from the elements' crystals and molecules, whose runs had their own cutoff and k-meshes, with no correction. The electrons' responses are plain r²SCAN's. The spectrum is our DFT code's, of independent electrons on a 2×2×2 mesh, with the empty bands raised by HSE06's shift. Tauc's line is fitted where α is 100,000 to 400,000 per cm. The index is at 1550 nm, from that spectrum alone. The index leaves out the defects' absorption, below the Tauc gap or under 0.25 eV in r²SCAN. A nearly gapless cell's index can be a fifth from the others'. In plain r²SCAN the mean gap of the cells is 0.41 eV at Γ, but 0.24 eV on the spectrum's mesh, so a gap at Γ can overstate a cell's band gap.", "check_against_measurements": {"summary": "Against measurements on chalcogenide films and glasses, this method's mean error, and its root-mean-square error in a change, were: density 3% low and 4% (32 cases, and 1 with no value); Young's modulus 14% low and 20% (32 cases); index 7% high and 11% (18 cases); dielectric constant κ 4% high and 24% (8 cases, and 2 with no value); Tauc gap 22% low and 29% (27 cases). Over amorphous materials of all sorts, they were 1% high and 2% for 50 bond lengths, and 1% high and 13% for 53 coordination numbers. Between like materials the Tauc gap did no better than predicting no change. There were too few cases to judge dielectric constant κ. No formation energy or thermal conductivity was compared. The check didn't have our DFT code's relaxation, spectra and levels, so the errors with those are untested.", "properties": {"density": {"bar": "met", "least_change_taken_as_resolved": "10%"}, "Young's modulus": {"bar": "missed, with an error in a change of 20%, against a bar of 13% and 44% for predicting no change", "least_change_taken_as_resolved": "22%"}, "refractive index": {"bar": "missed, with an error in a change of 11%, against a bar of 3.5% and 22% for predicting no change", "least_change_taken_as_resolved": "13%"}, "mean bond length": {"bar": "missed, with an error in a change of 2.7% among films, against a bar of 2% and 22% for predicting no change", "least_change_taken_as_resolved": "4%"}, "mean coordination number": {"bar": "missed, with an error in a change of 13% (15% among films), against a bar of 10% and 69% for predicting no change", "least_change_taken_as_resolved": "17%"}}, "failed": {"Tauc gap, between like materials": "an error in a change of 29%, against a bar of 9% and 24% for predicting no change"}}, "density_g_per_cm3": {"mean": 4.477, "standard_error": 0.042, "cells": 6}, "youngs_modulus_gpa": null, "refractive_index": {"mean": 4.321, "standard_error": 0.098, "cells": 6}, "static_dielectric_constant": null, "tauc_gap_ev": {"mean": 0.639, "standard_error": 0.066, "cells": 6}, "mean_coordination": {"mean": 3.39, "standard_error": 0.007, "cells": 6}, "mean_bond_length_angstrom": {"mean": 2.485, "standard_error": 0.003, "cells": 6}, "formation_energy_ev_per_atom": {"mean": 0.124, "standard_error": 0.004, "cells": 6}, "reuss_lower_bound_on_youngs_modulus_gpa": null, "neighbours": {"Ge": {"Ge": {"number": 1.172, "median_distance_angstrom": 2.488}, "Si": {"number": 1.645, "median_distance_angstrom": 2.419}, "Te": {"number": 0.978, "median_distance_angstrom": 2.672}}, "Si": {"Ge": {"number": 1.308, "median_distance_angstrom": 2.419}, "Si": {"number": 1.821, "median_distance_angstrom": 2.355}, "Te": {"number": 0.868, "median_distance_angstrom": 2.546}}, "Te": {"Ge": {"number": 1.011, "median_distance_angstrom": 2.672}, "Si": {"number": 1.128, "median_distance_angstrom": 2.546}, "Te": {"number": 0.044, "median_distance_angstrom": 2.876}}}, "spectrum": {"note": "Near and below the gap it includes the defect states that so fast a quench leaves. There one cell's transition can dominate, and so coarse a mesh can exaggerate it. Points that those lowest transitions dominate are left out.", "photon_energy_ev": [0.1, 1.1, 1.6, 2.1, 2.6, 3.1, 3.6], "epsilon_2": [0.0, 5.805, 7.784, 10.52, 12.759, 15.215, 16.448]}, "each_cells_hse06_gap_between_levels_at_gamma_ev": [0.592, 0.593, 0.846, 0.779, 0.534, 0.546], "hse06_shift_of_the_spectrum_ev": 0.296, "each_cells_refractive_index": [4.198, 4.725, 4.191, 4.46, 4.079, 4.266], "notes_on_the_results": {"why_null": "Values of youngs_modulus_gpa, reuss_lower_bound_on_youngs_modulus_gpa and static_dielectric_constant that aren't known to be sound are left out.", "remarks": ["Cell 1 gave no response to a field. As VASP had left it, its gap in r²SCAN is under 0.25 eV on the spectrum's finer mesh, which is too narrow for a finite field, and its response is left out.", "Cell 3 gave no response to a field. As VASP had left it, its gap in r²SCAN is under 0.25 eV on the spectrum's finer mesh, which is too narrow for a finite field, and its response is left out.", "HSE06's highest filled and lowest empty levels at Γ may be a defect's.", "HSE06's shift is how much further apart it puts the six levels on each side of the gap, on average, than r²SCAN does.", "Tauc's line is fitted to the cells' mean r²SCAN spectrum of independent electrons, raised by HSE06's shift, where α is 100,000 to 400,000 cm⁻¹.", "The cells that have a spectrum have a mean density of 4.477 g/cm³.", "These cells' mean spectrum absorbs at the index's wavelength (α is about 50,000 cm⁻¹), so that figure is the real part."]}, "run_times": ["melt and quench on a learned NEP in LAMMPS, and an anneal on PET-MAD-S 1.6, 6 runs (100 atoms): 1,084 to 1,669 s each on 4 vCPUs (AMD EPYC).", "r²SCAN+rVV10 relaxation in our DFT code, 6 runs (100 atoms): 40 to 84 s each on 8 vCPUs (AMD EPYC, Intel Xeon).", "r²SCAN optical spectrum and HSE06 levels in our DFT code, 6 runs (100 atoms): 87 to 242 s each on 16 vCPUs (AMD EPYC, Intel Xeon)."]}